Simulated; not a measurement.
{"formula": "Hg2GeS", "space_group": "R3m", "property": "spin–orbit splittings at the band edges", "method": {"name": "r²SCAN with spin–orbit coupling", "program": "dft", "known_error": "In our tests on 11 semiconductors with no atom heavier than tellurium, r²SCAN's split-off energies were typically 5% under the measured ones (in Carrier and Wei, arXiv:cond-mat/0403409), while its gaps are usually too narrow, and its spin splittings have had only one test against measurement (Sakano et al., arXiv:1205.3005)."}, "notes": ["The bands, and so the gap, were made self-consistent with spin–orbit coupling, with no atom moved.", "Coordinates of k are in the reciprocal axes of the conventional cell.", "The remaining notes are on the crystal's structure and ground state.", "Without spin–orbit coupling, a narrow gap in r²SCAN+rVV10 of a compound of Sb, Te, Hg or Tl can be too wide as well as too narrow.", "With spin–orbit coupling a gap in r²SCAN+rVV10 is usually too narrow, so it needn't be nearer the real one than the gap without."], "values": {"r²SCAN_gap_without_the_coupling_eV": 0.59, "r²SCAN_gap_with_the_coupling_eV": 0.49, "valence_top_at": "near k = (0.28, 0.28, 0.02)", "conduction_bottom_at": "near k = (0, 0.48, 1.49)", "valence_spin_splitting_meV": 8, "conduction_spin_splitting_meV": 33}, "structure": {"cell": {"a": 3.409, "c": 30.264}, "sites": [["Hg", "3a", 0, 0, 0], ["Hg", "3a", 0, 0, 0.4242], ["Ge", "3a", 0, 0, 0.5688], ["S", "3a", 0, 0, 0.8569]], "relaxed_in": "r²SCAN+rVV10", "starting_structure": "a calculated one from the Alexandria database"}, "ground_state": {"method": "r²SCAN+rVV10", "program": "dft", "energy_above_hull_meV_per_atom": 71, "magnetic_order": "none"}, "notes_on_the_results": {"notes": ["Without the coupling, neither edge is a threefold level that lies clear of the other bands, so no split-off energy is given.", "Spins at the valence edge: the band's two branches lie 8.0 meV apart. The edge is a valley away from the k-points at which time reversal makes them meet, so it has no linear coefficient.", "Spins at the conduction edge: the band's two branches lie 33 meV apart. The edge lies 0.115 Å⁻¹ from the zone-boundary point k = (0, 0.5, 1), where time reversal makes them meet, and 143 meV lower than the band there. That is more than the splitting, so the edge has been moved by something else, and no linear coefficient describes it. Close to that point the band's branches part by 2αk, with α of 0.61 eV Å roughly along [1 2 0] and next to nothing across it, which doesn't count as the edge's.", "The remaining notes are on the crystal's structure and ground state.", "The crystal's relaxation began in space group Cm with 4 atoms in the primitive cell, and ended within 0.03 Å of the higher symmetry of space group R3m."]}, "run_times": {"this_property": ["r²SCAN single point, 2 runs (4 atoms): 7 s (98 k-points) and 18 s (363 k-points) on 4 vCPUs (Intel Xeon).", "r²SCAN single point with band energies, 5 runs (4 atoms, 225 k-points): from 14 s (bands at 17 k-points) to 46 s (bands at 140 k-points) on 4 vCPUs (Intel Xeon), summing to 2.5 min.", "r²SCAN+SOC single point with band energies (4 atoms, 192 k-points, with a search for the band edges over many further k-points): 41 s on 16 vCPUs (Intel Xeon).", "Together these used 23 vCPU-minutes."]}}